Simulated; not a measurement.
{"formula": "TiVMoO6", "space_group": "P4_2nm", "property": "relaxed structure and formation energy", "method": {"name": "r²SCAN+U (U = 1.4 eV on Ti, 1 eV on V and 2.7 eV on Mo)", "program": "dft", "known_error": "On oxides and halides with a U in our tests, it missed measured formation enthalpies by 0.03 eV per atom and volumes by 1% on average. Its competing phases and elements may have used one too. Put on one zero, their energies agreed within 0.13 meV per atom in nine of ten, but about one magnetic run in fifty ended in another state."}, "notes": ["A learned potential took the relaxation's first steps, and DFT finished it. No distortion of lower symmetry was looked for, except any that an order of spins or orbitals brings, so the crystal may be unstable against one.", "The hull is built from a list of measured and predicted phases of these elements, in the same method. Most of those were relaxed by a learned potential and then loosely by DFT, which in a few left the potential's cell as it was.", "The energies of the metals with a U, and of O₂, F₂ and Cl₂, each have a shift that is fitted to measured formation enthalpies.", "A label such as O1 counts that element's sites, in the structure's order.", "The formation energy is relative to Ti's fitted energy, V's fitted energy, Mo's fitted energy and O₂'s fitted energy.", "Our list of phases has no other structure of this formula, so none was compared.", "The gap in r²SCAN+U may be too narrow, but a U on Mo or W can also open a gap in a crystal that is really a metal.", "r²SCAN+U can choose the wrong magnetic order, or give one to a crystal that really has none."], "caution": "Some of these results are doubtful; see the notes after them.", "structure": {"cell": {"a": 4.593, "c": 9.11}, "sites": [["Ti", "2a", 0, 0, 0], ["V", "2a", 0, 0, 0.3391], ["Mo", "2a", 0, 0, 0.6692], ["O", "4c", 0.1965, 0.1965, 0.8437], ["O", "4c", 0.2014, 0.2014, 0.5073], ["O", "4c", 0.2053, 0.2053, 0.1731]], "relaxed_in": "r²SCAN+U (U = 1.4 eV on Ti, 1 eV on V and 2.7 eV on Mo)", "before_relaxation": {"source": "a calculated one from the Alexandria database", "space_group": "P4_2nm", "cell": {"a": 4.651, "c": 9.278}, "sites": [["Ti", "2a", 0, 0, 0], ["V", "2a", 0, 0, 0.3377], ["Mo", "2a", 0, 0, 0.6705], ["O", "4c", 0.1946, 0.1946, 0.844], ["O", "4c", 0.2006, 0.2006, 0.5073], ["O", "4c", 0.2036, 0.2036, 0.1696]]}}, "values": {"formation_energy_eV_per_atom": -2.577, "energy_above_hull_meV_per_atom": 29, "band_gap_eV": 0.64, "gap_is_direct": false, "least_direct_gap_eV": 0.65, "density_g_per_cm3": 5.02, "volume_Å3_per_atom": 10.68, "magnetic_order": "antiferromagnetic", "kind_of_order_is_decided_in_this_method": true, "net_moment_μB_per_formula_unit": 0.0, "dimensions_of_bonding": 3, "is_polar": true, "nearest_neighbours_Å": {"Mo–O": 1.91, "Ti–O": 1.91, "V–O": 1.97}, "neighbours": {"Ti": "6 O (2 at 1.91, 2 at 1.94 and 2 at 2.07 Å) [TiO₆ octahedron, angles 80 to 98°]", "V": "6 O (2 at 1.97 and 4 at 2.02 Å) [VO₆ octahedron, angles 81 to 98°]", "Mo": "6 O (2 at 1.91, 2 at 1.97 and 2 at 2.04 Å) [MoO₆ octahedron, angles 78 to 100°]", "O1": "1 Ti at 1.91 Å, 1 V at 1.97 Å and 1 Mo at 2.04 Å", "O2": "1 Ti at 1.94 Å, 1 Mo at 1.97 Å and 1 V at 2.02 Å", "O3": "1 Mo at 1.91 Å, 1 V at 2.02 Å and 1 Ti at 2.07 Å"}, "shortest_distances_of_other_pairs_Å": {"V–Mo": 3.01, "Ti–Mo": 3.01, "Ti–V": 3.09}, "lowest_mixture_of_other_formulas": [{"formula": "TiO2", "space_group": "I4_1/amd", "share_of_atoms": 0.333, "formation_energy_eV_per_atom": -3.301, "structure_is_from": "the Materials Project"}, {"formula": "MoO2", "space_group": "P4_2/mnm", "share_of_atoms": 0.333, "formation_energy_eV_per_atom": -2.052, "structure_is_from": "the Materials Project"}, {"formula": "VO2", "space_group": "P2_1/c", "share_of_atoms": 0.333, "formation_energy_eV_per_atom": -2.465, "structure_is_from": "our own calculations"}], "energy_above_that_mixture_meV_per_atom": 29}, "notes_on_the_results": {"notes": ["Through its 6 O, Ti shares edges with 1 V and 1 Mo, and corners with 4 V and 4 Mo. Through its 6 O, V shares edges with 1 Ti and 1 Mo, and corners with 4 Ti and 4 Mo. Through its 6 O, Mo shares edges with 1 Ti and 1 V, and corners with 4 Ti and 4 V.", "The TiO₂ in the mixture lies 8 meV per atom below its usual form, which is in space group P4_2/mnm (COD 9001681).", "Occupations of the d shells' natural orbitals, out of 1 for each spin, with U = 2.7 eV on Mo and 1.4 eV on Ti and 1 eV on V: Ti, majority 0.30, 0.29, 0.18, 0.15, 0.13 and minority 0.30, 0.29, 0.17 × 2, 0.13; V, majority 0.96, 0.92, 0.26, 0.24, 0.14 and minority 0.22, 0.21, 0.10, 0.08, 0.06; Mo, majority 0.97, 0.41 × 2, 0.37, 0.33 and minority 0.37, 0.36, 0.27 × 2, 0.17.", "The electrons with a U may settle in several states, and this is the lowest that a search found in this cell.", "The band gap is indirect, from a point near k = (0.17, 0.17, 0) to Z. The least direct gap lies at Z. Here k is in the reciprocal axes of the conventional cell."]}, "run_times": {"relaxation_and_ground_state": ["The learned potential PET-OMat, first guess at the structure, which DFT may not use (18 atoms): 11 s on 4 vCPUs (AMD EPYC).", "r²SCAN+U single point, 15 runs (18 atoms): from 13 s (100 k-points, light settings) to 48 s (192 k-points, spin-polarised) on 4 vCPUs (AMD EPYC), summing to 7.6 min.", "r²SCAN+U single point, 12 runs (spin-polarised): from 16 s (18 atoms, 256 k-points) to 1.7 min (72 atoms, 32 k-points, light settings) on 16 vCPUs (AMD EPYC), summing to 8.3 min.", "r²SCAN+U search for the lowest filling of the orbitals, 2 runs (18 atoms, 18 k-points, spin-polarised, light settings): 17 s to 2.8 min each on 4 vCPUs (AMD EPYC).", "r²SCAN+U relaxation, 7 runs: from 14 s (18 atoms, 192 k-points, 4 steps) to 2.1 min (36 atoms, 60 k-points, spin-polarised, 9 steps) on 16 vCPUs (AMD EPYC), summing to 4.8 min.", "r²SCAN+U relaxation (18 atoms, 100 k-points, 8 steps): 35 s on 4 vCPUs (AMD EPYC).", "r²SCAN+U single point with band energies, 2 runs (18 atoms, 192 k-points, spin-polarised): 25 s (bands at 24 k-points) and 41 s (bands at 114 k-points) on 16 vCPUs (AMD EPYC).", "Together these used 4.5 vCPU-hours."]}}